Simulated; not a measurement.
{"formula": "FeSi", "space_group": "P2_13", "property": "sound speeds, the Debye temperature, and rough estimates of the thermal conductivity", "method": {"name": "Christoffel's equation for sound, starting from the crystal as relaxed in LDA", "program": "dft", "run_in": "LDA", "by_quantity": ["Debye temperature, longitudinal speed of sound, transverse speed of sound: LDA, from the elastic constants"], "in_general": "The elastic constants, from strained cells in the ground state's own method, give the speeds and the Debye temperature. Cahill's model gives the conductivity of a glass, and Slack's formula a rough one for the crystal, with no scattering calculated and the anharmonicity guessed from Poisson's ratio. In our test on 51 measured crystals, with r²SCAN's elastic constants, Slack's was typically off by a factor of 2.6, either way. The ground state's own program gives the stresses. Our own scripts fit the elastic constants to them, and apply the published formulas."}, "structure": {"cell": {"a": 4.369}, "sites": [["Fe", "4a", 0.1131, 0.1131, 0.1131], ["Si", "4a", 0.4091, 0.4091, 0.4091]], "relaxed_in": "LDA", "starting_structure": "a calculated one from the Materials Project"}, "values": {"longitudinal_sound_speed_of_a_polycrystal_in_km/s": 8.31, "shear_sound_speed_of_a_polycrystal_in_km/s": 4.86, "Debye_mean_of_the_sound_speeds_in_km/s": 5.38, "highest_sound_speed_in_any_direction_in_km/s": 8.47, "lowest_sound_speed_in_any_direction_in_km/s": 4.57, "acoustic_impedance_of_a_polycrystal_in_MRayl": 55.6, "Debye_temperature_from_the_elastic_constants_in_K": 733, "least_lattice_thermal_conductivity_at_300_K_by_Cahill's_model_in_W/(m_K)": 1.52, "lattice_thermal_conductivity_at_300_K_by_Slack's_formula_in_W/(m_K)": 45.8}, "notes_on_the_results": {"notes": ["Sound, from the elastic constants by the DFT code's LDA: in a polycrystal 8.31 km/s lengthwise and 4.86 in shear, from a bulk modulus of 251 GPa, a shear modulus of 158 GPa and a density of 6.69 g/cm³. Its acoustic impedance is 55.6 MRayl.", "The three waves' speeds in km/s are 8.09, 5.05 and 5.05 along a. Over all directions they range from 4.57 to 8.47.", "Debye temperature: 733 K, from a mean speed of 5.38 km/s, which is over the single crystal's directions and weights the slowest waves most.", "Cahill's model gives 1.52 W/(m K) at 300 K for the conductivity that its lattice would have as a glass, which is roughly the least that it could have.", "Slack's formula gives 46 W/(m K) at 300 K, for 8 atoms in the primitive cell and a Grüneisen parameter of 1.46, which is only guessed from Poisson's ratio, 0.24. No scattering of phonons was calculated."]}, "run_times": {"this_calculation": ["LDA relaxation in a fixed cell for the elastic constants, 2 runs (8 atoms, 16×16×16 k-mesh): 90 s (4 steps) and 2.9 min (5 steps) on 16 vCPUs (Intel Xeon)."]}}